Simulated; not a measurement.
{"formula": "AgBeCl3", "space_group": "P2_1/c", "property": "refractive index and optical absorption", "method": {"name": "r²SCAN+rVV10 by independent particles, moved to HSE06's gap, without excitons, local fields, phonons or spin–orbit coupling", "program": "dft", "known_error": "In our tests on 54 crystals with direct gaps over 1.2 eV, it missed the refractive index measured below the gap by 3% on average, while Abbe numbers were about a quarter too high, and absorption near the edge was often only half the measured."}, "notes": ["The onsets rest on HSE06's gap, which is too narrow in such halides, and leave out excitons, which lower a real edge and so take back part of that error. In our tests on five, that gap lay from 1.5 eV under the measured edge of absorption to 0.3 above it.", "The remaining notes are on the crystal's structure and ground state.", "r²SCAN+rVV10 puts Cu's and Ag's filled d levels too high, so such a compound's gap is typically 1 to 2 eV too narrow, and can close."], "values": {"refractive_index_at_long_wavelengths": 1.78, "electronic_permittivity": 3.16, "refractive_index_at_589_nm": 1.8, "refractive_index_at_589_nm_by_polarisation": {"at 6° from c": 1.79, "along b": 1.8, "nearly perpendicular to the bc plane": 1.82}, "birefringence_at_long_wavelengths": 0.033, "birefringence_at_589_nm": 0.035, "abbe_number": 44, "onset_of_direct_absorption_at_1_per_μm_eV": 5.32, "onset_above_band_gap_eV": 0.6, "onset_of_direct_absorption_at_10_per_μm_eV": 6.09, "direct_absorption_at_589_nm_per_μm": 0, "efficiency_of_an_ideal_solar_cell_0.5_μm_thick_by_direct_absorption_percent": 0.0}, "structure": {"cell": {"a": 6.329, "b": 6.771, "c": 11.264, "beta": 113.25}, "sites": [["Ag", "4e", 0.2101, 0.1153, 0.2456], ["Be", "4e", 0.3743, 0.6001, 0.3889], ["Cl", "4e", 0.1533, 0.6877, 0.8834], ["Cl", "4e", 0.2951, 0.1492, 0.9743], ["Cl", "4e", 0.3756, 0.5377, 0.2186]], "relaxed_in": "r²SCAN+rVV10", "starting_structure": "a calculated one from the Alexandria database"}, "ground_state": {"method": "r²SCAN+rVV10", "program": "dft", "energy_above_hull_meV_per_atom": 38, "magnetic_order": "none"}, "notes_on_the_results": {"notes": ["Every transition is moved up by 1.07 eV, which makes the least direct gap 4.75 eV, as in HSE06. The band gap in HSE06 is 4.72 eV, and without phonons nothing is absorbed between the two.", "The transition across r²SCAN+rVV10's least direct gap, at Γ, is forbidden or nearly so: its Kane energy 2|p|²/m is under 0.01 eV. The first transition at that point whose mean Kane energy is 1 eV or more lies 0.96 eV higher.", "Direct absorption that is under 1 per μm, but can still matter in a thick piece, begins at the least direct gap of 4.75 eV.", "Some polarisation reaches 1 per μm at 5.10 eV, and at 5.44 eV all of them do, a spread of 0.34 eV. The first polarisation lies at 9° from c and the last at 55° from c, 64° apart."]}, "run_times": {"this_property": ["HSE06 single point with band energies (20 atoms, 12 k-points, bands at 8 k-points): 25 s on 16 vCPUs (Intel Xeon).", "r²SCAN+rVV10 single point with independent-particle optics (20 atoms, 40 k-points, 167 bands, k·p interpolation between the k-points): 41 s on 16 vCPUs (Intel Xeon).", "r²SCAN+rVV10 single point with independent-particle optics (20 atoms, 40 k-points, 1 k-point for the optics, 43 empty bands): 16 s on 16 vCPUs (Intel Xeon).", "Together these used 22 vCPU-minutes."]}}